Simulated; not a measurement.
{"formula": "Ti4VS8", "space_group": "R-3m", "property": "orbital make-up of the electronic states", "method": {"name": "r²SCAN, with Löwdin's projections of the states", "program": "our DFT code", "known_error": "In our tests on 61 crystals, our DFT code and VASP agreed within 0.05 eV on a centre and 1 point on a share nine times in ten, but another choice of orbitals often changes a share by 10 to 60% of itself, and typically moves a centre by 0.1 eV, or by 0.3 for an early metal's d and 0.7 for a metal's p."}, "notes": ["Our DFT code projects the states on free atoms' orbitals, made orthogonal by Löwdin's method, and our own script averages over energy, so counts and shares are approximate.", "A shell's centre is the mean energy of the middle 80% of its filled states, over all its element's atoms, and its marks are the means around their 10% and 90% points. Its count includes its share of the bonds, so a formally empty shell has one too.", "Energies are from the Fermi level, and states are counted down to −17 eV. A shell may have gaps between its marks, so its centre is a mean and needn't be a level. Weight in a distant band can pull a mark far out, and the centre too.", "Densities of states are of both spins, and are converged to about 5%, except beside narrow peaks and in dips. Those at the Fermi level are averaged over about 0.1 eV, so beside a steep edge they take in its tail.", "The rest of the states lies in shells that aren't named, such as most elements' outer s, or in no orbital, as between the atoms. Most metals' empty p shells aren't projected on, so their neighbours' counts and shares take in part of that weight.", "The remaining notes are on the crystal's structure and ground state.", "Without a U, r²SCAN can turn an insulating sulfide or selenide with moments into a metal, as r²SCAN did GaV₄S₈ in our tests, though most such metals had no gap in HSE06 either.", "r²SCAN can give a metal moments that are too large, or that the real one lacks, and can choose the wrong order."], "values": {"filled_shells": {"Ti 3d": {"electrons_per_atom": 2.7, "centre_eV": -3.54, "lower_mark_eV": null, "upper_mark_eV": -0.5}, "V 3d": {"electrons_per_atom": 3.8, "centre_eV": -1.99, "lower_mark_eV": -5.4, "upper_mark_eV": -0.4}, "S 3p": {"electrons_per_atom": 4.6, "centre_eV": -3.92, "lower_mark_eV": -5.7, "upper_mark_eV": -2.1}}, "states_at_the_fermi_level_per_eV_per_atom": 0.35, "mean_states_per_eV_per_atom_in_ranges_from_the_fermi_level": {"−1.5 to 0 eV": 0.29, "−0.3 to 0 eV": 0.23, "0 to 0.3 eV": 0.61, "0 to 1.5 eV": 0.98}, "shares_at_the_fermi_level_percent": {"Ti 3d": 82, "S 3p": 12, "V 3d": 3, "the rest": 4}, "states_at_the_fermi_level_per_eV_per_atom_of_its_element": {"Ti 3d": 0.94, "V 3d": 0.12, "S 3p": 0.069}}, "structure": {"cell": {"a": 6.876, "c": 17.48}, "sites": [["Ti", "3a", 0, 0, 0], ["Ti", "9e", 0.5, 0, 0], ["V", "3b", 0, 0, 0.5], ["S", "6c", 0, 0, 0.2542], ["S", "18h", 0.1664, 0.8336, 0.0823]], "relaxed_in": "r²SCAN", "starting_structure": "a calculated one from the Alexandria database"}, "ground_state": {"method": "r²SCAN", "program": "our DFT code", "energy_above_hull_meV_per_atom": 38, "magnetic_order": "ferrimagnetic"}, "notes_on_the_results": {"notes": ["Part of Ti 3d lies far down, among the s bands, which pull its lower mark down to −8.3 eV, so that isn't given as a value.", "Within 1.5 eV of the Fermi level the density of states, per eV and atom and averaged over about 0.1 eV, is highest (1.61) at +1.35 eV. Within 1.5 eV of the Fermi level it is lowest (0.14) at −1.20 eV.", "The remaining notes are on the crystal's structure and ground state.", "The crystal lies 38 meV per atom above another structure of this formula, one built by analogy with a form of FeTi₄S₈, in space group C2/m."]}, "run_times": {"this_property": ["Our DFT code, r²SCAN single point with density of states (13 atoms, 7×7×7 k-mesh, 12×12×12 k-mesh for the density of states, spin-polarised): 56 s on 16 vCPUs (AMD EPYC)."]}}